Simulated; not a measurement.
{"formula": "Hf4NbPd3", "space_group": "P4/mmm", "property": "optical response and colour of a metal", "method": {"name": "r²SCAN", "program": "dft", "known_error": "In our tests on 21 metals, its reflectance near 633 nm missed the measured one by 4 percentage points in the median, but by 19 to 28 in copper, TiN and AuAl₂, and in an earlier test by 38 in VN."}, "notes": ["The spectrum is that of independent particles, without local fields or spin–orbit coupling. The free electrons' damping isn't calculated, but taken as 0.1 eV. The transitions between bands are smeared by 0.1 eV, and their lifetimes, which would smooth peaks and dips, are left out.", "A reflectance is a flat surface's at normal incidence, and the colour is that of its mirror reflection in daylight. They and ε are means over polarisations. The film is free-standing and has that mean ε, and the sunlight is AM1.5G. The sphere is far smaller than the wavelength, and a value for a range is a mean over photon energy.", "The lowest plasmon is taken as the first energy at which ε₁ rises through zero with an ε₂ under 2, or under 5 if that zero is sharp. The strongest peak of energy loss can lie far higher. Over 8 eV ε₁ often grazes zero, so the plasmon can be many eV wide, and another zero could have counted. Its energy hasn't been tested against measurement."], "structure": {"cell": {"a": 3.281, "c": 13.77}, "sites": [["Hf", "2g", 0, 0, 0.1296], ["Hf", "2g", 0, 0, 0.3775], ["Nb", "1c", 0.5, 0.5, 0], ["Pd", "1d", 0.5, 0.5, 0.5], ["Pd", "2h", 0.5, 0.5, 0.2547]], "relaxed_in": "r²SCAN", "starting_structure": "a calculated one from the Alexandria database"}, "values": {"unscreened_plasma_energy_of_free_electrons_eV": 4.43, "least_unscreened_plasma_energy_over_polarisations_eV": 3.19, "polarisation_of_plasmon_and_onset": "across c", "lowest_plasmon_eV": 12.14, "interband_onset_eV": null, "reflectance_percent": {"450 nm": 42, "550 nm": 56, "633 nm": 65, "650 nm": 67}, "permittivity_at_633_nm": {"ε1": -9.8, "ε2": 11}, "interband_ε2": {"0.5 eV": 117, "0.75 eV": 70, "1 eV": 45, "1.25 eV": 30, "1.5 eV": 22, "2 eV": 11, "3 eV": 7.4, "5 eV": 11}, "plasmonic_quality_−ε1/ε2_at_633_nm": 0.85, "colour_CIELAB": {"L*": 80, "a*": -1, "b*": 14, "C*": 14}, "sunlight_absorbed_by_an_opaque_piece_percent": 34, "daylight_through_a_10_nm_film_percent": 36, "width_of_hyperbolic_range_eV": 0.0, "absorption_of_a_small_sphere_in_water_um2_per_um3": {"400 to 700 nm": 25, "700 to 1350 nm": 4.0}, "mean_interband_ε2_from_800_to_2500_nm": 51}, "ground_state": {"method": "r²SCAN", "program": "dft", "energy_above_hull_meV_per_atom": 82, "magnetic_order": "none"}, "notes_on_the_results": {"notes": ["The free electrons' plasma energy is 4.43 eV (4.9 across c and 3.2 along c). The plasmon is given for light polarised across c, where the crystal conducts best. That polarisation's ε₁ first rises through zero at 3.00 eV, but with an ε₂ of 6.9 that is too damped to count as a plasmon. The lowest zero that is sharp, or has little loss, is the plasmon at 12.14 eV.", "Up to 8 eV, the mean ε₂ of the transitions between bands has a local peak of 13 at 4.8 eV. For light polarised across c, the ε₂ of the transitions between bands is already over 1 at 0.3 eV, the lowest energy that is looked at, so no onset is given. A clear window, in which it stays under 1 just above the plasmon, is looked for only where the plasmon lies under 5 eV.", "At 633 nm, by axis, ε is −13 + 13i across c and −4.0 + 9.2i along c. Depending on the polarisation, it reflects 71% across c and 52% along c, a contrast of 19 points.", "Between 0.5 and 5 eV, a small sphere of it in water absorbs with its most prominent peak at 2.76 eV, where its cross-section for each volume is 35 μm² per μm³ and ε is −2.1 + 6.9i for the polarisation that absorbs most. By 5 eV that cross-section has risen further, to 43. The sphere's plasmon needs ε₁ near −3.5 and a small ε₂.", "From 2.48 eV to 2.99 eV, ε₁ is negative for one polarisation and positive for another, and that is the widest of several such stretches. But to count as hyperbolic it has to be larger in size than ε₂ in both, and no such range is 0.05 eV wide. Within that stretch it comes nearest at 2.68 eV, where ε is −3.2 + 7.1i across c and 2.3 + 9.2i along c."]}, "run_times": {"this_property": ["r²SCAN single point with independent-particle optics (8 atoms, 392 k-points, 172 bands, k·p interpolation between the k-points): 2.2 min on 4 vCPUs (Intel Xeon)."]}}